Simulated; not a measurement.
{"formula": "MgTa2O6", "space_group": "Pmn2_1", "property": "band gap", "method": {"name": "HSE06, without phonons or spin–orbit coupling, but for the values that name the coupling", "program": "dft"}, "notes": ["HSE06's band edges were sought on its k-mesh, at points where the ground state's bands lie at or near their edges, and where its own levels pointed to a narrower gap. So a place that symmetry doesn't fix is usually taken from those bands, and is only rough.", "The change that spin–orbit coupling makes to the gap is from HSE06 made self-consistent with it.", "Coordinates of k are in the reciprocal axes of the conventional cell."], "values": {"band_gap_eV": 4.67, "gap_type": "indirect", "valence_top_at": "near k = (0.32, 0, 0)", "conduction_bottom_at": "Γ", "least_direct_gap_eV": 4.74, "least_direct_gap_at": "Γ", "band_gap_with_spin_orbit_eV": 4.62, "least_direct_gap_with_spin_orbit_eV": 4.69}, "measured": ["Measured on MgTa2O6 (P42/mnm): band gap 4.28 eV (absorption edge in optical transmission).", "Measured on MgTa2O6 (P42/mnm): optical gap 4.28 eV (at an unstated temperature, from the absorption edge in transmission, on a single crystal)."], "structure": {"cell": {"a": 7.501, "b": 5.493, "c": 5.149}, "sites": [["Mg", "2a", 0, 0.1768, 0], ["Ta", "4b", 0.2475, 0.7387, 0.0233], ["O", "2a", 0, 0.2713, 0.3865], ["O", "2a", 0, 0.7882, 0.1299], ["O", "4b", 0.1827, 0.4356, 0.8545], ["O", "4b", 0.1919, 0.9777, 0.7609]], "relaxed_in": "r²SCAN", "starting_structure": "a calculated one from the Alexandria database"}, "ground_state": {"method": "r²SCAN", "program": "dft", "energy_above_hull_meV_per_atom": 77, "band_gap_eV": 3.63, "band_gap_with_spin_orbit_eV": 3.57, "magnetic_order": "none"}, "notes_on_the_results": {"notes": ["At their nearest, the two edges' k-points lie 0.27 Å⁻¹ apart.", "The remaining notes are on the crystal's structure and ground state.", "The crystal lies 77 meV per atom above another structure of this formula, one built by analogy with a form of CdTa₂O₆, in space group Pbcn.", "Another structure of this formula, a measured one (COD 2002433) in space group P4_2/mnm, lies 71 meV per atom below the crystal."], "on_the_method": {"known_error": "In our tests on 35 oxides of early transition metals to which it gave over 4 eV, HSE06's gap was always wider than the measured one, mostly an edge of absorption, by 1.0 eV on average."}}, "run_times": {"this_property": ["HSE06 single point with band energies, 2 runs (18 atoms, 24 k-points): 20 s (bands at 1 k-point) and 27 s (bands at 7 k-points) on 16 vCPUs (AMD EPYC).", "HSE06+SOC single point with band energies (18 atoms, 24 k-points, bands at 1 k-point): 2.3 min on 16 vCPUs (AMD EPYC).", "Together these used 49 vCPU-minutes."]}}